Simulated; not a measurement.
{"material": "amorphous LaTaO₄ on Si", "family": "amorphous insulators on silicon, germanium and other cubic channels", "design": {"channel": "Si", "host": "La", "guest": "Ta", "share": 0.5, "nitrogen": 0}, "what": "one periodic stack of amorphous LaTaO₄ and Si(001), with two interfaces", "formula": "La17Ta17O84Si88", "method": "A stack is periodic, with two abrupt interfaces on Si(001), and has no native oxide, interlayer, hydrogen or fixed charge. The insulator has just enough extra anions to take the electrons of the faces' cut bonds. The insulator was melted and quenched between the faces by the learned potential PET-MAD, with every mass set to 25 u, under restraints that keep the channel whole, its back bonds free of anions, the anions apart and the film unpolarised. Then r²SCAN relaxed it for up to about eight steps at one k-point, with the channel's inner planes held, and lined up the two sides by the potentials at their atoms. The insulator's edges are medians over 6 cells of the glass alone, which PET-MAD quenched and r²SCAN relaxed. They are from PBE0 with 1/ε∞ of exact exchange, in one snapshot of PET-MAD's zero-point and 300 K vibrations. The channel's edges are HSE06's at r²SCAN's lattice, with the valence edge raised as spin–orbit coupling raises r²SCAN's. The code is our DFT code, but for the channel's lattice and spin–orbit shift and the glass's ε∞, which are VASP's.", "check_against_measurements": {"summary": "This method failed its check, against internal photoemission from one group on 12 channels and photoemission from seven groups on silicon. Between channels, a change in the insulator's conduction edge over the channel's valence edge was 0.68 eV off (root mean square), where 0.5 was allowed and predicting no change gives 0.70. A change of insulator was 0.69 eV off for electrons, against 0.64, and 0.87 for holes, against 0.92. Without silica, both were about twice as far off as predicting no change. Against internal photoemission, the conduction edges of insulators other than silica lay 0.5 eV too low on silicon, on average, and 0.5 eV too high on germanium. Barriers for holes were 0.7 eV too high on average, and Al₂O₃'s and HfO₂'s on silicon 0.9 to 2.3 eV too high. Nine of the alloy channels weren't compared, SiGe among them. The channel's gap, which the barrier for electrons subtracts, is unchecked, as are the density, the permittivity and the bonds.", "properties": {}}, "caveats": ["The potential feels no long-range field, and it sets where the ions near the interface end up, and so the interface's dipole. Melting eight pairs again in r²SCAN moved their mean barriers by up to 0.7 eV, and the standard errors leave that out.", "A stack has a gap if r²SCAN gives it over 0.3 eV at its one k-point. The others are averaged in, and the mean is unsound if they are the majority.", "By our own rule, a cell is partly crystallised if its cations' strongest Bragg peak is over half a perfect crystal's. Glassy ones have 0.15 to 0.4 of it, and some lie between.", "The hybrid's gaps of these glasses can miss those of real films by about 2 eV either way. Silica's is 9.9 eV against a measured 8.9 (Afanas'ev and Stesmans, 2000)."], "against_photoemission": "This very pair wasn't compared. In the check's AlLaO₃ on Si, the insulator's conduction edge over the channel's valence edge is within 0.1 eV of one group's measured value, and the barrier for holes is 0.36 eV above what follows from that group's gap of the insulator. In the check's LaLuO₃ on Si, the insulator's conduction edge over the channel's valence edge is 0.12 eV below one group's measured value, and the barrier for holes is 0.21 eV above what follows from that group's gap of the insulator. In the check's LaScO₃ on Si, the insulator's conduction edge over the channel's valence edge is 0.18 eV below one group's measured value, and the barrier for holes is within 0.1 eV of what follows from that group's gap of the insulator. In the check's Ta₂O₅ on Si, the barrier for holes is 0.53 eV above one group's measured value. This design may miss by another amount.", "this_stack": {"electron_barrier_ev": 1.423, "hole_barrier_ev": 3.258, "r2scan_gap_at_one_k_point_ev": 1.213}, "mean_of_all_stacks": {"electron_barrier_ev": 1.59, "hole_barrier_ev": 3.091, "percent_with_a_gap": 90.0}, "partly_crystallised": false, "strongest_bragg_peak_of_the_cations": 0.252, "mean_atom_of_the_channel_faces": {"bonds_to_insulator_anions": 2.0, "bonds_to_insulator_cations": 0.0, "bonds_along_the_face": 0.0, "share_with_under_four_bonds": 0.0}, "largest_force_left_ev_angstrom": 0.312, "quench_ps": 13.8, "structure_from_learned_potential": {"lattice_angstrom": [[10.88, 0.0, 0.0], [0.0, 10.88, 0.0], [0.0, 0.0, 30.691]], "sites_fractional": [["Si", 0.0394, 0.0181, 0.4457], ["Si", 0.2216, 0.2403, 0.4306], ["Si", 0.9839, 0.4741, 0.4443], ["Si", 0.2586, 0.7707, 0.4433], ["Si", 0.4708, 0.9776, 0.4427], ["Si", 0.7735, 0.2663, 0.4491], ["Si", 0.5202, 0.5147, 0.4463], ["Si", 0.7237, 0.7233, 0.4367], ["Si", 0.1074, 0.3757, 0.3915], ["Si", 0.3748, 0.124, 0.3972], ["Si", 0.1247, 0.8746, 0.3968], ["Si", 0.3698, 0.6186, 0.4035], ["Si", 0.6274, 0.3698, 0.4026], ["Si", 0.8738, 0.1171, 0.4045], ["Si", 0.6169, 0.8741, 0.398], ["Si", 0.8759, 0.6176, 0.3988], ["Si", 0.9881, 0.24, 0.3531], ["Si", 0.2505, 0.9991, 0.3531], ["Si", 0.9966, 0.7481, 0.3549], ["Si", 0.2484, 0.4996, 0.3549], ["Si", 0.5022, 0.2508, 0.3556], ["Si", 0.7496, 0.9984, 0.3564], ["Si", 0.4925, 0.7443, 0.3553], ["Si", 0.7475, 0.4957, 0.355], ["Si", 0.125, 0.125, 0.3102], ["Si", 0.375, 0.375, 0.3102], ["Si", 0.125, 0.625, 0.3102], ["Si", 0.375, 0.875, 0.3102], ["Si", 0.625, 0.125, 0.3102], ["Si", 0.875, 0.375, 0.3102], ["Si", 0.625, 0.625, 0.3102], ["Si", 0.875, 0.875, 0.3102], ["Si", 0.0, 0.0, 0.2659], ["Si", 0.25, 0.25, 0.2659], ["Si", 0.0, 0.5, 0.2659], ["Si", 0.25, 0.75, 0.2659], ["Si", 0.5, 0.0, 0.2659], ["Si", 0.75, 0.25, 0.2659], ["Si", 0.5, 0.5, 0.2659], ["Si", 0.75, 0.75, 0.2659], ["Si", 0.125, 0.375, 0.2216], ["Si", 0.375, 0.125, 0.2216], ["Si", 0.125, 0.875, 0.2216], ["Si", 0.375, 0.625, 0.2216], ["Si", 0.625, 0.375, 0.2216], ["Si", 0.875, 0.125, 0.2216], ["Si", 0.625, 0.875, 0.2216], ["Si", 0.875, 0.625, 0.2216], ["Si", 0.0, 0.25, 0.1772], ["Si", 0.25, 0.0, 0.1772], ["Si", 0.0, 0.75, 0.1772], ["Si", 0.25, 0.5, 0.1772], ["Si", 0.5, 0.25, 0.1772], ["Si", 0.75, 0.0, 0.1772], ["Si", 0.5, 0.75, 0.1772], ["Si", 0.75, 0.5, 0.1772], ["Si", 0.125, 0.125, 0.1329], ["Si", 0.375, 0.375, 0.1329], ["Si", 0.125, 0.625, 0.1329], ["Si", 0.375, 0.875, 0.1329], ["Si", 0.625, 0.125, 0.1329], ["Si", 0.875, 0.375, 0.1329], ["Si", 0.625, 0.625, 0.1329], ["Si", 0.875, 0.875, 0.1329], ["Si", 0.9994, 0.998, 0.0875], ["Si", 0.2493, 0.2514, 0.0868], ["Si", 0.0051, 0.4987, 0.0866], ["Si", 0.2493, 0.7494, 0.0894], ["Si", 0.5002, 0.0001, 0.0904], ["Si", 0.7437, 0.2564, 0.0886], ["Si", 0.4982, 0.5024, 0.0868], ["Si", 0.7506, 0.7541, 0.0866], ["Si", 0.1313, 0.3742, 0.0381], ["Si", 0.3749, 0.1188, 0.0459], ["Si", 0.1295, 0.8722, 0.0437], ["Si", 0.3755, 0.6334, 0.0429], ["Si", 0.6233, 0.3832, 0.0404], ["Si", 0.8688, 0.1278, 0.0465], ["Si", 0.6243, 0.886, 0.0435], ["Si", 0.8863, 0.635, 0.0432], ["Si", 0.9717, 0.2641, 0.0009], ["Si", 0.2671, 0.9812, 0.9995], ["Si", 0.0316, 0.7334, 0.9952], ["Si", 0.2437, 0.5244, 0.9954], ["Si", 0.5095, 0.2281, 0.002], ["Si", 0.7269, 0.0327, 0.9983], ["Si", 0.4792, 0.7841, 0.0004], ["Si", 0.7789, 0.4978, 0.0003], ["La", 0.3087, 0.3, 0.6337], ["O", 0.1355, 0.1947, 0.6669], ["O", 0.7632, 0.8322, 0.7787], ["O", 0.1013, 0.159, 0.8717], ["O", 0.0007, 0.7332, 0.7777], ["O", 0.3269, 0.9342, 0.5435], ["La", 0.69, 0.2996, 0.5785], ["La", 0.5938, 0.758, 0.6367], ["Ta", 0.9422, 0.0346, 0.603], ["O", 0.4767, 0.4961, 0.8564], ["O", 0.4725, 0.8246, 0.7809], ["O", 0.2089, 0.8178, 0.8753], ["O", 0.3677, 0.872, 0.4499], ["O", 0.6021, 0.0686, 0.5671], ["O", 0.4728, 0.2748, 0.5611], ["O", 0.0068, 0.4205, 0.9046], ["Ta", 0.6005, 0.4631, 0.8136], ["O", 0.2371, 0.6126, 0.7265], ["O", 0.1044, 0.0221, 0.5791], ["O", 0.5734, 0.424, 0.9263], ["O", 0.0324, 0.9557, 0.4945], ["O", 0.2771, 0.2213, 0.7944], ["O", 0.377, 0.8859, 0.9829], ["O", 0.7577, 0.1466, 0.8726], ["O", 0.7181, 0.4396, 0.6405], ["O", 0.8141, 0.6836, 0.6456], ["O", 0.8912, 0.3417, 0.6889], ["O", 0.8651, 0.1845, 0.5972], ["La", 0.0093, 0.008, 0.9229], ["O", 0.468, 0.4652, 0.4933], ["O", 0.9081, 0.5803, 0.7149], ["Ta", 0.747, 0.6449, 0.5313], ["O", 0.4146, 0.2708, 0.9632], ["O", 0.6186, 0.1363, 0.9788], ["O", 0.0491, 0.5229, 0.4871], ["Ta", 0.4145, 0.3786, 0.914], ["Ta", 0.0921, 0.3343, 0.8633], ["O", 0.6285, 0.1667, 0.7282], ["La", 0.7615, 0.1882, 0.7965], ["O", 0.1141, 0.4831, 0.8255], ["Ta", 0.3408, 0.8335, 0.8364], ["O", 0.3542, 0.0918, 0.6064], ["O", 0.8474, 0.9319, 0.5709], ["La", 0.5893, 0.4001, 0.7033], ["O", 0.7261, 0.4149, 0.8515], ["La", 0.7951, 0.3253, 0.916], ["O", 0.9626, 0.937, 0.8403], ["O", 0.7397, 0.8385, 0.8732], ["O", 0.2517, 0.5251, 0.6285], ["La", 0.8834, 0.802, 0.7053], ["O", 0.9575, 0.2976, 0.8217], ["O", 0.3434, 0.017, 0.839], ["La", 0.6302, 0.6399, 0.9024], ["La", 0.62, 0.0097, 0.8963], ["La", 0.2273, 0.9474, 0.6537], ["O", 0.969, 0.2023, 0.9528], ["La", 0.0935, 0.5673, 0.5595], ["O", 0.1382, 0.7796, 0.5789], ["Ta", 0.4348, 0.0816, 0.5524], ["O", 0.7111, 0.4806, 0.5393], ["O", 0.6854, 0.633, 0.8169], ["O", 0.245, 0.3911, 0.5573], ["O", 0.2666, 0.3616, 0.8746], ["O", 0.9591, 0.9709, 0.6585], ["La", 0.1183, 0.0735, 0.8034], ["Ta", 0.8578, 0.8057, 0.8319], ["Ta", 0.1633, 0.7493, 0.7588], ["O", 0.8979, 0.6581, 0.5537], ["O", 0.0989, 0.3707, 0.7429], ["Ta", 0.6041, 0.7284, 0.7695], ["O", 0.549, 0.7317, 0.9586], ["O", 0.3642, 0.4164, 0.7001], ["O", 0.3561, 0.7643, 0.6579], ["O", 0.2755, 0.3457, 0.4631], ["O", 0.1295, 0.1372, 0.4523], ["Ta", 0.8658, 0.5179, 0.6576], ["O", 0.4682, 0.2232, 0.8809], ["O", 0.9652, 0.1326, 0.7475], ["O", 0.498, 0.3229, 0.7943], ["O", 0.5228, 0.5642, 0.7633], ["O", 0.3361, 0.167, 0.5098], ["O", 0.7228, 0.3971, 0.768], ["O", 0.8688, 0.375, 0.9926], ["O", 0.3795, 0.0521, 0.6957], ["O", 0.0004, 0.7853, 0.9466], ["O", 0.876, 0.3738, 0.457], ["Ta", 0.4266, 0.1696, 0.8251], ["O", 0.7754, 0.776, 0.4834], ["La", 0.1057, 0.6393, 0.8953], ["O", 0.274, 0.6819, 0.8066], ["O", 0.7693, 0.5439, 0.9502], ["Ta", 0.0236, 0.2544, 0.7091], ["O", 0.6398, 0.7404, 0.5628], ["O", 0.9235, 0.6589, 0.854], ["O", 0.7822, 0.987, 0.9521], ["O", 0.3093, 0.4943, 0.9478], ["O", 0.4775, 0.8044, 0.8697], ["La", 0.9238, 0.498, 0.7879], ["Ta", 0.5405, 0.0951, 0.6833], ["O", 0.2239, 0.8981, 0.7808], ["Ta", 0.1631, 0.8908, 0.5362], ["O", 0.6292, 0.6181, 0.4601], ["La", 0.2926, 0.4465, 0.7796], ["O", 0.5216, 0.0132, 0.4908], ["O", 0.9884, 0.4853, 0.6191], ["O", 0.197, 0.7605, 0.4922], ["O", 0.6247, 0.9627, 0.6606], ["O", 0.6525, 0.7341, 0.7122], ["O", 0.1158, 0.8222, 0.7052], ["O", 0.1321, 0.6216, 0.9792], ["O", 0.7319, 0.2064, 0.4951], ["La", 0.7315, 0.9897, 0.5123], ["O", 0.5313, 0.2419, 0.6496], ["Ta", 0.3379, 0.5932, 0.6729], ["Ta", 0.359, 0.3417, 0.5178], ["O", 0.1882, 0.0298, 0.9592], ["O", 0.5051, 0.5694, 0.6588], ["O", 0.5714, 0.0832, 0.8148]]}, "structure_after_r2scan": {"lattice_angstrom": [[10.88, 0.0, 0.0], [0.0, 10.88, 0.0], [0.0, 0.0, 30.691]], "sites_fractional": [["Si", 0.0397, 0.0236, 0.4455], ["Si", 0.2235, 0.2411, 0.4307], ["Si", 0.9873, 0.4758, 0.4432], ["Si", 0.2613, 0.7755, 0.4441], ["Si", 0.4748, 0.9787, 0.4427], ["Si", 0.7785, 0.2697, 0.4498], ["Si", 0.5255, 0.523, 0.4448], ["Si", 0.7301, 0.7297, 0.4345], ["Si", 0.1096, 0.3756, 0.391], ["Si", 0.3774, 0.1256, 0.3981], ["Si", 0.1259, 0.8776, 0.3977], ["Si", 0.3706, 0.6226, 0.4035], ["Si", 0.6303, 0.372, 0.4036], ["Si", 0.8752, 0.1206, 0.4045], ["Si", 0.6179, 0.8767, 0.397], ["Si", 0.8787, 0.6187, 0.3981], ["Si", 0.9895, 0.241, 0.3526], ["Si", 0.2524, 0.0008, 0.3534], ["Si", 0.9994, 0.7502, 0.3547], ["Si", 0.2499, 0.5009, 0.3546], ["Si", 0.504, 0.2524, 0.3558], ["Si", 0.7514, 0.0009, 0.3559], ["Si", 0.493, 0.7457, 0.3547], ["Si", 0.749, 0.4965, 0.3548], ["Si", 0.125, 0.125, 0.3102], ["Si", 0.375, 0.375, 0.3102], ["Si", 0.125, 0.625, 0.3102], ["Si", 0.375, 0.875, 0.3102], ["Si", 0.625, 0.125, 0.3102], ["Si", 0.875, 0.375, 0.3102], ["Si", 0.625, 0.625, 0.3102], ["Si", 0.875, 0.875, 0.3102], ["Si", 0.0, 0.0, 0.2659], ["Si", 0.25, 0.25, 0.2659], ["Si", 0.0, 0.5, 0.2659], ["Si", 0.25, 0.75, 0.2659], ["Si", 0.5, 0.0, 0.2659], ["Si", 0.75, 0.25, 0.2659], ["Si", 0.5, 0.5, 0.2659], ["Si", 0.75, 0.75, 0.2659], ["Si", 0.125, 0.375, 0.2216], ["Si", 0.375, 0.125, 0.2216], ["Si", 0.125, 0.875, 0.2216], ["Si", 0.375, 0.625, 0.2216], ["Si", 0.625, 0.375, 0.2216], ["Si", 0.875, 0.125, 0.2216], ["Si", 0.625, 0.875, 0.2216], ["Si", 0.875, 0.625, 0.2216], ["Si", 0.0, 0.25, 0.1772], ["Si", 0.25, 0.0, 0.1772], ["Si", 0.0, 0.75, 0.1772], ["Si", 0.25, 0.5, 0.1772], ["Si", 0.5, 0.25, 0.1772], ["Si", 0.75, 0.0, 0.1772], ["Si", 0.5, 0.75, 0.1772], ["Si", 0.75, 0.5, 0.1772], ["Si", 0.125, 0.125, 0.1329], ["Si", 0.375, 0.375, 0.1329], ["Si", 0.125, 0.625, 0.1329], ["Si", 0.375, 0.875, 0.1329], ["Si", 0.625, 0.125, 0.1329], ["Si", 0.875, 0.375, 0.1329], ["Si", 0.625, 0.625, 0.1329], ["Si", 0.875, 0.875, 0.1329], ["Si", 0.0001, 0.9979, 0.0884], ["Si", 0.2501, 0.2501, 0.0879], ["Si", 0.0034, 0.4999, 0.0868], ["Si", 0.2501, 0.7482, 0.0897], ["Si", 0.5034, 0.9958, 0.0911], ["Si", 0.7474, 0.2545, 0.0892], ["Si", 0.4993, 0.5009, 0.0876], ["Si", 0.7517, 0.7521, 0.0868], ["Si", 0.1291, 0.3726, 0.0402], ["Si", 0.3749, 0.1145, 0.0486], ["Si", 0.1293, 0.8739, 0.0452], ["Si", 0.3756, 0.6293, 0.0438], ["Si", 0.6281, 0.3824, 0.0423], ["Si", 0.8718, 0.1255, 0.0467], ["Si", 0.6266, 0.8815, 0.0433], ["Si", 0.8846, 0.6348, 0.0418], ["Si", 0.9743, 0.2633, 0.0017], ["Si", 0.2681, 0.9801, 0.0009], ["Si", 0.0333, 0.7383, 0.9961], ["Si", 0.2362, 0.5229, 0.9987], ["Si", 0.5176, 0.2225, 0.0087], ["Si", 0.7308, 0.0302, 0.9993], ["Si", 0.4777, 0.7797, 0.0016], ["Si", 0.7791, 0.4919, 0.9998], ["La", 0.328, 0.3264, 0.631], ["O", 0.1608, 0.2235, 0.667], ["O", 0.7965, 0.8737, 0.7767], ["O", 0.1201, 0.1779, 0.8699], ["O", 0.0328, 0.7505, 0.774], ["O", 0.3293, 0.9474, 0.5449], ["La", 0.6996, 0.3097, 0.5753], ["La", 0.6304, 0.7969, 0.632], ["Ta", 0.9504, 0.0543, 0.603], ["O", 0.5175, 0.5885, 0.8441], ["O", 0.5104, 0.848, 0.7834], ["O", 0.2457, 0.8247, 0.8726], ["O", 0.371, 0.8751, 0.4527], ["O", 0.6071, 0.072, 0.5668], ["O", 0.4818, 0.2847, 0.5575], ["O", 0.0589, 0.4323, 0.9047], ["Ta", 0.6274, 0.4991, 0.811], ["O", 0.2696, 0.6442, 0.7194], ["O", 0.11, 0.0382, 0.5775], ["O", 0.5452, 0.4618, 0.9215], ["O", 0.0282, 0.9632, 0.495], ["O", 0.2831, 0.2535, 0.7964], ["O", 0.3736, 0.88, 0.9853], ["O", 0.786, 0.1691, 0.8702], ["O", 0.7491, 0.4636, 0.6346], ["O", 0.8453, 0.7117, 0.6423], ["O", 0.9115, 0.3665, 0.6868], ["O", 0.8798, 0.2056, 0.5952], ["La", 0.016, 0.0172, 0.9212], ["O", 0.4671, 0.4794, 0.4916], ["O", 0.9177, 0.6011, 0.7125], ["Ta", 0.7487, 0.6461, 0.5265], ["O", 0.4195, 0.2722, 0.9724], ["O", 0.6189, 0.1307, 0.9829], ["O", 0.0597, 0.5274, 0.4843], ["Ta", 0.411, 0.3715, 0.9224], ["Ta", 0.1252, 0.3516, 0.8578], ["O", 0.6439, 0.1987, 0.727], ["La", 0.7779, 0.204, 0.7928], ["O", 0.151, 0.5035, 0.8241], ["Ta", 0.3727, 0.862, 0.8335], ["O", 0.363, 0.1166, 0.6038], ["O", 0.8484, 0.9457, 0.5757], ["La", 0.6269, 0.4285, 0.699], ["O", 0.7394, 0.4662, 0.8561], ["La", 0.8473, 0.3499, 0.907], ["O", 0.9912, 0.9473, 0.8406], ["O", 0.7674, 0.8541, 0.8719], ["O", 0.3004, 0.5512, 0.6212], ["La", 0.9138, 0.8277, 0.7034], ["O", 0.9705, 0.333, 0.8266], ["O", 0.3552, 0.0461, 0.8378], ["La", 0.6444, 0.6626, 0.9017], ["La", 0.6366, 0.0355, 0.8936], ["La", 0.2521, 0.9728, 0.6501], ["O", 0.9833, 0.2084, 0.9527], ["La", 0.1092, 0.5831, 0.5544], ["O", 0.1356, 0.7948, 0.5781], ["Ta", 0.4425, 0.0929, 0.5496], ["O", 0.6981, 0.4864, 0.5348], ["O", 0.7497, 0.6622, 0.8052], ["O", 0.2509, 0.3985, 0.5559], ["O", 0.3111, 0.3632, 0.8696], ["O", 0.9728, 0.0045, 0.6598], ["La", 0.1402, 0.0869, 0.8022], ["Ta", 0.8819, 0.8183, 0.83], ["Ta", 0.1955, 0.7736, 0.7551], ["O", 0.8993, 0.6427, 0.5505], ["O", 0.1183, 0.4034, 0.7405], ["Ta", 0.6442, 0.7608, 0.765], ["O", 0.5446, 0.7249, 0.9597], ["O", 0.4, 0.4472, 0.6961], ["O", 0.3864, 0.795, 0.6522], ["O", 0.2734, 0.3513, 0.4622], ["O", 0.1323, 0.1403, 0.4544], ["Ta", 0.8934, 0.5445, 0.6534], ["O", 0.486, 0.221, 0.8905], ["O", 0.9885, 0.1653, 0.7491], ["O", 0.5096, 0.3642, 0.8029], ["O", 0.572, 0.5938, 0.7562], ["O", 0.3508, 0.176, 0.5051], ["O", 0.7491, 0.4102, 0.7693], ["O", 0.871, 0.3719, 0.9914], ["O", 0.4034, 0.078, 0.6921], ["O", 0.013, 0.795, 0.9473], ["O", 0.881, 0.3769, 0.4593], ["Ta", 0.4325, 0.2082, 0.8313], ["O", 0.7877, 0.7812, 0.4807], ["La", 0.1329, 0.6573, 0.8957], ["O", 0.3076, 0.7068, 0.8004], ["O", 0.7679, 0.5362, 0.9496], ["Ta", 0.0448, 0.2823, 0.7078], ["O", 0.6533, 0.7533, 0.5581], ["O", 0.9578, 0.6752, 0.8533], ["O", 0.7891, 0.9928, 0.9525], ["O", 0.2926, 0.4843, 0.9505], ["O", 0.505, 0.86, 0.8714], ["La", 0.9478, 0.5245, 0.7854], ["Ta", 0.5632, 0.1247, 0.6807], ["O", 0.2563, 0.9221, 0.7783], ["Ta", 0.165, 0.9042, 0.5355], ["O", 0.6358, 0.6254, 0.4595], ["La", 0.3198, 0.4778, 0.7738], ["O", 0.5301, 0.0145, 0.4904], ["O", 0.0304, 0.5128, 0.621], ["O", 0.1997, 0.7662, 0.4936], ["O", 0.6561, 0.9996, 0.6582], ["O", 0.6846, 0.7861, 0.708], ["O", 0.1421, 0.8554, 0.703], ["O", 0.1321, 0.6255, 0.982], ["O", 0.7408, 0.2077, 0.4963], ["La", 0.7398, 0.9885, 0.5133], ["O", 0.5563, 0.2698, 0.6459], ["Ta", 0.3769, 0.6228, 0.6672], ["Ta", 0.3641, 0.3519, 0.5151], ["O", 0.1918, 0.0316, 0.9604], ["O", 0.5476, 0.6086, 0.6585], ["O", 0.5784, 0.1277, 0.8167]]}, "definitions": "The barrier for holes is the channel's valence edge less the insulator's, and that for electrons is the insulator's conduction edge less the channel's. By our own rule, the glass's valence edge passes over one filled level for every 20 anions, which in oxides usually puts it 0.2 to 0.7 eV under the highest, and with nitrogen can put it further. Its conduction edge passes over up to as many empty levels that are spread over fewer than ten atoms.", "run_times": ["r²SCAN and HSE06 on the channel's crystal in our DFT code (8 atoms): 26 s on 16 vCPUs (Intel Xeon).", "melt, quench and vibrations of the glass with PET-MAD, 6 runs (96 atoms): 707 to 2,110 s each on 4 vCPUs (AMD EPYC, Intel Xeon).", "r²SCAN relaxation of the glass in our DFT code, 6 runs (96 atoms): 249 to 568 s each on 16 vCPUs (AMD EPYC).", "levels of the glass in our DFT code, once with HSE06 and twice with dielectric-dependent PBE0, 6 runs (96 atoms): 239 to 573 s each on 16 vCPUs (AMD EPYC, Intel Xeon).", "melt and quench of the insulator on the channel with PET-MAD, 10 runs (206 atoms): 487 to 2,419 s each on 16 vCPUs (AMD EPYC, Intel Xeon).", "r²SCAN relaxation of the stack in our DFT code, 10 runs (206 atoms): 146 to 783 s each on 16 vCPUs (AMD EPYC, Intel Xeon)."]}